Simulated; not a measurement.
{"formula": "PbF2", "space_group": "Fm-3m", "property": "relaxed structure and ground state", "method": {"name": "rVV10", "program": "VASP 6.6.1", "in_general": "The crystal is relaxed with density functional theory in VASP, a plane-wave PAW code, using rVV10, a nonlocal van der Waals functional, with spin. DFT starts from a learned potential's guess (PET-MAD or PET-OMat) where that lies near the starting structure, and from the starting structure too where the guess goes far. A few collinear magnetic orders are tried wherever a moment survives, and the relaxation keeps the starting symmetry unless such an order lowers it. All this is at 0 K, for perfectly ordered crystals, without zero-point energy, spin–orbit coupling or a Hubbard U. VASP gives the energies, forces and stresses, and our own optimiser moves the atoms and the cell, with the stress corrected for the finite cutoff.", "caveats": ["Spin–orbit coupling, which is left out, may narrow this gap. In our tests on 186 insulators with lead, pooled over methods from PBE and r²SCAN to hybrids and G₀W₀, it took 0.3 eV off the gap in the median, and up to 1.4."]}, "values": {"volume_Å3_per_atom": 17.78, "density_g_per_cm3": 7.63, "formation_energy_eV_per_atom": -2.514, "band_gap_eV": 4.27, "least_direct_gap_eV": 4.42, "magnetic_order": "none"}, "structure": {"cell": {"a": 5.976}, "sites": [["Pb", "4a", 0, 0, 0], ["F", "8c", 0.25, 0.25, 0.25]], "relaxed_in": "rVV10", "starting_structure": "a measured one from the Crystallography Open Database", "before_relaxation": {"space_group": "Fm-3m", "cell": {"a": 5.94}, "sites": [["Pb", "4a", 0, 0, 0], ["F", "8c", 0.25, 0.25, 0.25]]}}, "measured": ["Measured at an unlisted temperature: a = 5.940 Å (Achary and Tyagi, Powder Diffraction, 2005; COD 9014557). The relaxed volume is 1.8% larger."], "notes_on_the_results": {"notes": ["Relaxed PbF₂: space group Fm-3m, 3 atoms in the primitive cell, 17.78 Å³ per atom, 7.63 g/cm³", "Neighbours: Pb has 8 F at 2.59 Å [PbF₈ cube]. F has 4 Pb at 2.59 Å.", "Formation energy: −2.514 eV per atom, from fcc Pb (space group Fm-3m) and F₂ molecules.", "Magnetism: no moments survive from a start with parallel spins.", "Band gap (rVV10): 4.27 eV, indirect, from W to X. The least direct gap is 4.42 eV, at X. Spin–orbit coupling, which is left out, may narrow this gap. In our tests on 186 insulators with lead, pooled over methods from PBE and r²SCAN to hybrids and G₀W₀, it took 0.3 eV off the gap in the median, and up to 1.4."]}, "run_times": {"this_calculation": ["VASP, rVV10 single point (3 atoms, 5×5×5 k-mesh, spin-polarised, light settings): 22 s on 16 vCPUs (AMD EPYC).", "The learned potential PET-OMat, finite-difference Hessian to precondition DFT's relaxation, 2 runs (3 atoms): 7 to 8 s each on 4 vCPUs (AMD EPYC).", "VASP, rVV10 relaxation, 2 runs (3 atoms): 24 s (5×5×5 k-mesh, 2 steps) and 40 s (7×7×7 k-mesh, 3 steps) on 16 vCPUs (AMD EPYC).", "VASP, rVV10 single point with band energies (3 atoms, 6×6×6 k-mesh, bands at 56 k-points): 23 s on 16 vCPUs (AMD EPYC).", "Together these used 30 vCPU-minutes."]}}